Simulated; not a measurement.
{"formula": "Ba3Ta2S8", "space_group": "P2/m", "property": "electric field gradients and quadrupole couplings", "method": {"name": "r²SCAN+rVV10", "program": "dft", "known_error": "In our tests on 74 crystals, 83 quadrupole couplings of various elements lay typically 10% from the measured ones, and within 25% four times in five, though small ones can be far off."}, "notes": ["The gradients are for atoms at rest. Vzz is the tensor's principal value of largest size. A coupling is the size of eQVzz/h, for the isotope's tabulated quadrupole moment Q (Stone, IAEA, INDC(NDS)-0833, 2021). A site's number counts its element's sites in the structure's order.", "Spin–orbit coupling is left out, which can move the gradients at and beside Ta. In our tests it moved some heavy elements' by next to nothing, and Bi's in Bi₂Se₃ by over half."], "caution": "Some of these results are doubtful; see the notes after them.", "structure": {"cell": {"a": 11.969, "b": 6.859, "c": 12.598, "beta": 108.95}, "sites": [["Ba", "1a", 0, 0, 0], ["Ba", "2m", 0.0949, 0, 0.365], ["Ba", "2m", 0.4555, 0, 0.3095], ["Ba", "2n", 0.2205, 0.5, 0.6564], ["Ba", "2n", 0.3171, 0.5, 0.0363], ["Ta", "1d", 0.5, 0, 0], ["Ta", "1h", 0.5, 0.5, 0.5], ["Ta", "2m", 0.2292, 0, 0.8276], ["Ta", "2n", 0.2329, 0.5, 0.3235], ["S", "2m", 0.1757, 0, 0.6315], ["S", "2m", 0.3208, 0, 0.0461], ["S", "2n", 0.0764, 0.5, 0.3952], ["S", "2n", 0.4441, 0.5, 0.2991], ["S", "4o", 0.1148, 0.257, 0.8465], ["S", "4o", 0.1871, 0.2479, 0.1977], ["S", "4o", 0.3469, 0.254, 0.4845], ["S", "4o", 0.4086, 0.2421, 0.8541]], "relaxed_in": "r²SCAN+rVV10", "starting_structure": "a measured one from the Crystallography Open Database"}, "values": {"sites": {"Ba1": {"Vzz_1e21_V_per_m2": -2.99, "asymmetry": 0.16, "isotope": "137Ba", "quadrupole_coupling_size_MHz": 17.1, "highest_NQR_line_MHz": 8.56}, "Ba2": {"Vzz_1e21_V_per_m2": -2.32, "asymmetry": 0.3, "isotope": "137Ba", "quadrupole_coupling_size_MHz": 13.2, "highest_NQR_line_MHz": 6.72}, "Ba3": {"Vzz_1e21_V_per_m2": 3.09, "asymmetry": 0.43, "isotope": "137Ba", "quadrupole_coupling_size_MHz": 17.6, "highest_NQR_line_MHz": 9.09}, "Ba4": {"Vzz_1e21_V_per_m2": -4.62, "asymmetry": 0.6, "isotope": "137Ba", "quadrupole_coupling_size_MHz": 26.4, "highest_NQR_line_MHz": 14.0}, "Ba5": {"Vzz_1e21_V_per_m2": 4.67, "asymmetry": 0.96, "isotope": "137Ba", "quadrupole_coupling_size_MHz": 26.6, "highest_NQR_line_MHz": 15.2}, "Ta1": {"Vzz_1e21_V_per_m2": -16.6, "asymmetry": 0.7, "isotope": "181Ta", "quadrupole_coupling_size_MHz": 1271, "highest_NQR_line_MHz": 258}, "Ta2": {"Vzz_1e21_V_per_m2": -9.77, "asymmetry": 0.49, "isotope": "181Ta", "quadrupole_coupling_size_MHz": 749, "highest_NQR_line_MHz": 156}, "Ta3": {"Vzz_1e21_V_per_m2": 9.18, "asymmetry": 0.95, "isotope": "181Ta", "quadrupole_coupling_size_MHz": 703, "highest_NQR_line_MHz": 136}, "Ta4": {"Vzz_1e21_V_per_m2": 11.6, "asymmetry": 0.4, "isotope": "181Ta", "quadrupole_coupling_size_MHz": 890, "highest_NQR_line_MHz": 188}, "S1": {"Vzz_1e21_V_per_m2": -1.79, "asymmetry": 0.86, "Vzz_axis": "at 39° to its shortest bond (to Ta)", "isotope": "33S", "quadrupole_coupling_size_MHz": 3.01, "highest_NQR_line_MHz": 1.68}, "S2": {"Vzz_1e21_V_per_m2": 3.47, "asymmetry": 0.18, "Vzz_axis": "towards a neighbouring Ta", "isotope": "33S", "quadrupole_coupling_size_MHz": 5.82, "highest_NQR_line_MHz": 2.92}, "S3": {"Vzz_1e21_V_per_m2": -2.41, "asymmetry": 0.15, "Vzz_axis": "at 54° to its shortest bond (to Ta)", "isotope": "33S", "quadrupole_coupling_size_MHz": 4.05, "highest_NQR_line_MHz": 2.03}, "S4": {"Vzz_1e21_V_per_m2": 4.58, "asymmetry": 0.11, "Vzz_axis": "towards a neighbouring Ta", "isotope": "33S", "quadrupole_coupling_size_MHz": 7.69, "highest_NQR_line_MHz": 3.85}, "S5": {"Vzz_1e21_V_per_m2": -2.03, "asymmetry": 0.79, "Vzz_axis": "at 16° to its shortest bond (to Ta)", "isotope": "33S", "quadrupole_coupling_size_MHz": 3.41, "highest_NQR_line_MHz": 1.87}, "S6": {"Vzz_1e21_V_per_m2": -2.12, "asymmetry": 0.64, "Vzz_axis": "at 33° to its shortest bond (to Ta)", "isotope": "33S", "quadrupole_coupling_size_MHz": 3.55, "highest_NQR_line_MHz": 1.89}, "S7": {"Vzz_1e21_V_per_m2": 3.29, "asymmetry": 0.95, "Vzz_axis": "towards a neighbouring Ta", "isotope": "33S", "quadrupole_coupling_size_MHz": 5.52, "highest_NQR_line_MHz": 3.15}, "S8": {"Vzz_1e21_V_per_m2": -3.51, "asymmetry": 0.8, "Vzz_axis": "at 80° to its shortest bond (to Ta)", "isotope": "33S", "quadrupole_coupling_size_MHz": 5.89, "highest_NQR_line_MHz": 3.24}}}, "ground_state": {"method": "r²SCAN+rVV10", "program": "dft", "energy_above_hull_meV_per_atom": 0, "magnetic_order": "none"}, "notes_on_the_results": {"notes": ["By Löwdin's projections, S2's p orbital along the axis of Vzz holds 1.51 electrons, and the two across it 1.57 each on average; S4's p orbital along the axis of Vzz holds 1.50 electrons, and the two across it 1.58 each on average; S8's p orbital along the axis of Vzz holds 1.62 electrons, and the two across it 1.54 each on average. These counts move charge from anions to cations, so they compare only between sites with like neighbours, and to about 0.03 electron. In our tests an imbalance of under 0.2 electron followed the gradient poorly.", "Where the asymmetry is near 1, Vzz's sign and axis say little.", "The remaining notes are on the crystal's structure and ground state.", "At its size, the gap in r²SCAN+rVV10 is typically 20 to 40% too narrow, by our tests, and can be under half the real one."]}, "run_times": {"this_property": ["r²SCAN+rVV10 single point with electric field gradients (39 atoms, 48 k-points): 29 s on 16 vCPUs (AMD EPYC).", "r²SCAN+rVV10 single point (39 atoms, 48 k-points): 54 s on 16 vCPUs (Intel Xeon).", "Together these used 22 vCPU-minutes."]}}